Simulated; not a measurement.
{"series": "The ions of Ti(O)Hₙ, in the gas", "what_changes": "the number of H ligands, n", "about": "These values are gathered from the members' own records, and the series may have further members that aren't given here. A pair of members is compared in the methods that have both. The methods disagree on it if two put it in opposite orders, each by more than any stated margin, and it's otherwise too close to tell if one is within that margin. Signs are counted likewise. A percentage is null where the mean size is within the margin. Agreement between methods doesn't show that they're right.", "quantities": [{"quantity": "the vertical ionisation energy, in eV", "methods_and_checks": ["Single points in PySCF, in a triple-zeta basis with diffuse functions (quadruple zeta for CCSD(T)), on ωB97X-D3(BJ) structures, with a shared spin–orbit shift and, unless the value is vertical, zero-point energy. A member may never have been made. The check that follows covers only the members that are marked as within it. On 24 measured vertical ionisation energies of transition metals' compounds (d⁰ and d¹⁰ halides and oxides, metallocenes and two carbonyls), ωB97M-V is off by a mean of 0.22 eV (2.3%), which passes the limit of 5% that was set beforehand, as do its trends."], "members": [{"member": "TiO", "ωB97M-V": 6.82, "PBE0-D3(BJ)": 7.01, "r²SCAN-D4": 7.03, "B2GP-PLYP-D3(BJ)": 6.79, "CCSD(T)": 6.83}, {"member": "Ti(O)H", "note": "ωB97M-V is 0.42 eV from CCSD(T) for this value, so the main value is unsure.", "ωB97M-V": 8.22, "PBE0-D3(BJ)": 8.19, "r²SCAN-D4": 7.97, "B2GP-PLYP-D3(BJ)": 7.77, "CCSD(T)": 7.8}, {"member": "Ti(O)H2", "ωB97M-V": 10.76, "PBE0-D3(BJ)": 10.5, "r²SCAN-D4": 10.37, "B2GP-PLYP-D3(BJ)": 10.41, "CCSD(T)": 10.52}], "agreement": {"margin": 0.05, "all methods": {"on_each_member's_sign": {"agree": 3, "disagree": 0}, "on_each_pair's_order": {"agree": 3, "disagree": 0}}, "PBE0-D3(BJ) against ωB97M-V": {"on_each_member's_sign": {"agree": 3, "disagree": 0}, "on_each_pair's_order": {"agree": 3, "disagree": 0}, "mean_difference": -0.0333, "mean_absolute_difference_as_percent_of_the_mean_size": 1.9, "mean_absolute_difference_in_changes_between_members_as_percent_of_their_mean_size": 11.4}, "r²SCAN-D4 against ωB97M-V": {"on_each_member's_sign": {"agree": 3, "disagree": 0}, "on_each_pair's_order": {"agree": 3, "disagree": 0}, "mean_difference": -0.143, "mean_absolute_difference_as_percent_of_the_mean_size": 3.3, "mean_absolute_difference_in_changes_between_members_as_percent_of_their_mean_size": 15.2}, "B2GP-PLYP-D3(BJ) against ωB97M-V": {"on_each_member's_sign": {"agree": 3, "disagree": 0}, "on_each_pair's_order": {"agree": 3, "disagree": 0}, "mean_difference": -0.277, "mean_absolute_difference_as_percent_of_the_mean_size": 3.2, "mean_absolute_difference_in_changes_between_members_as_percent_of_their_mean_size": 10.7}, "CCSD(T) against ωB97M-V": {"on_each_member's_sign": {"agree": 3, "disagree": 0}, "on_each_pair's_order": {"agree": 3, "disagree": 0}, "mean_difference": -0.217, "mean_absolute_difference_as_percent_of_the_mean_size": 2.6, "mean_absolute_difference_in_changes_between_members_as_percent_of_their_mean_size": 10.9}}}, {"quantity": "the adiabatic ionisation energy, in eV", "methods_and_checks": ["Single points in PySCF, in a triple-zeta basis with diffuse functions (quadruple zeta for CCSD(T)), on ωB97X-D3(BJ) structures, with a shared spin–orbit shift and, unless the value is vertical, zero-point energy. A member may never have been made. Each ion has the lowest form that any start reached. Other isomers weren't searched for, and may lie lower. The check that follows covers only the members that are marked as within it. On 23 measured adiabatic ionisation energies of transition metals' compounds (small oxides, carbonyls, Cp compounds and three monofluorides), ωB97M-V is off by a mean of 0.22 eV (2.9%), which passes the limit of 5% that was set beforehand, as do its trends."], "members": [{"member": "TiO", "note": "It's within the check.", "ωB97M-V": 6.77, "PBE0-D3(BJ)": 6.96, "r²SCAN-D4": 7.02, "B2GP-PLYP-D3(BJ)": 6.81, "CCSD(T)": 6.85}, {"member": "Ti(O)H", "ωB97M-V": 7.76, "PBE0-D3(BJ)": 7.73, "r²SCAN-D4": 7.57, "B2GP-PLYP-D3(BJ)": 7.45, "CCSD(T)": 7.48}, {"member": "Ti(O)H2", "note": "Ti(O)H2⁺ has 1 new O–H contact at a bonding distance (0.96 Å). So this value isn't comparable with an intact ion's. ωB97M-V is 0.46 eV from CCSD(T) for this value, so the main value is unsure. CCSD(T) is unsure, since its triples move it by 0.62 eV for this value.", "ωB97M-V": 7.0, "PBE0-D3(BJ)": 7.05, "r²SCAN-D4": 7.39, "B2GP-PLYP-D3(BJ)": 7.48, "CCSD(T)": 7.46}], "agreement": {"margin": 0.05, "all methods": {"on_each_member's_sign": {"agree": 3, "disagree": 0}, "on_each_pair's_order": {"agree": 2, "disagree": 0, "too_close_to_tell": 1}}, "PBE0-D3(BJ) against ωB97M-V": {"on_each_member's_sign": {"agree": 3, "disagree": 0}, "on_each_pair's_order": {"agree": 3, "disagree": 0}, "mean_difference": 0.07, "mean_absolute_difference_as_percent_of_the_mean_size": 1.3, "mean_absolute_difference_in_changes_between_members_as_percent_of_their_mean_size": 22.2}, "r²SCAN-D4 against ωB97M-V": {"on_each_member's_sign": {"agree": 3, "disagree": 0}, "on_each_pair's_order": {"agree": 3, "disagree": 0}, "mean_difference": 0.15, "mean_absolute_difference_as_percent_of_the_mean_size": 3.9, "mean_absolute_difference_in_changes_between_members_as_percent_of_their_mean_size": 58.6}, "B2GP-PLYP-D3(BJ) against ωB97M-V": {"on_each_member's_sign": {"agree": 3, "disagree": 0}, "on_each_pair's_order": {"agree": 2, "disagree": 0, "too_close_to_tell": 1}, "mean_difference": 0.07, "mean_absolute_difference_as_percent_of_the_mean_size": 3.9, "mean_absolute_difference_in_changes_between_members_as_percent_of_their_mean_size": 79.8}, "CCSD(T) against ωB97M-V": {"on_each_member's_sign": {"agree": 3, "disagree": 0}, "on_each_pair's_order": {"agree": 2, "disagree": 0, "too_close_to_tell": 1}, "mean_difference": 0.0867, "mean_absolute_difference_as_percent_of_the_mean_size": 3.8, "mean_absolute_difference_in_changes_between_members_as_percent_of_their_mean_size": 74.7}}}, {"quantity": "the adiabatic electron affinity, in eV", "methods_and_checks": ["Single points in PySCF, in a triple-zeta basis with diffuse functions (quadruple zeta for CCSD(T)), on ωB97X-D3(BJ) structures, with a shared spin–orbit shift and, unless the value is vertical, zero-point energy. A member may never have been made. Each ion has the lowest form that any start reached. Other isomers weren't searched for, and may lie lower. The check that follows covers only the members that are marked as within it. On 36 measured adiabatic electron affinities of transition metals' compounds (mostly oxides and carbonyls, with only two halides), ωB97M-V is off by a mean of 0.20 eV (9.8%), which passes the limit of 12% that was set beforehand, as do its trends."], "members": [{"member": "TiO", "note": "It's within the check.", "ωB97M-V": 1.22, "PBE0-D3(BJ)": 1.04, "r²SCAN-D4": 0.93, "B2GP-PLYP-D3(BJ)": 1.1, "CCSD(T)": 1.32}, {"member": "Ti(O)H", "note": "It's within the check.", "ωB97M-V": 1.05, "PBE0-D3(BJ)": 1.19, "r²SCAN-D4": 1.29, "B2GP-PLYP-D3(BJ)": 1.07, "CCSD(T)": 1.17}, {"member": "Ti(O)H2", "note": "It's within the check.", "ωB97M-V": 1.8, "PBE0-D3(BJ)": 1.74, "r²SCAN-D4": 1.67, "B2GP-PLYP-D3(BJ)": 1.54, "CCSD(T)": 1.64}], "agreement": {"margin": 0.05, "all methods": {"on_each_member's_sign": {"agree": 3, "disagree": 0}, "on_each_pair's_order": {"agree": 2, "disagree": 1}}, "PBE0-D3(BJ) against ωB97M-V": {"on_each_member's_sign": {"agree": 3, "disagree": 0}, "on_each_pair's_order": {"agree": 2, "disagree": 1}, "mean_difference": -0.0333, "mean_absolute_difference_as_percent_of_the_mean_size": 9.3, "mean_absolute_difference_in_changes_between_members_as_percent_of_their_mean_size": 42.7}, "r²SCAN-D4 against ωB97M-V": {"on_each_member's_sign": {"agree": 3, "disagree": 0}, "on_each_pair's_order": {"agree": 2, "disagree": 1}, "mean_difference": -0.06, "mean_absolute_difference_as_percent_of_the_mean_size": 16.2, "mean_absolute_difference_in_changes_between_members_as_percent_of_their_mean_size": 70.7}, "B2GP-PLYP-D3(BJ) against ωB97M-V": {"on_each_member's_sign": {"agree": 3, "disagree": 0}, "on_each_pair's_order": {"agree": 2, "disagree": 0, "too_close_to_tell": 1}, "mean_difference": -0.12, "mean_absolute_difference_as_percent_of_the_mean_size": 9.8, "mean_absolute_difference_in_changes_between_members_as_percent_of_their_mean_size": 37.3}, "CCSD(T) against ωB97M-V": {"on_each_member's_sign": {"agree": 3, "disagree": 0}, "on_each_pair's_order": {"agree": 3, "disagree": 0}, "mean_difference": 0.02, "mean_absolute_difference_as_percent_of_the_mean_size": 9.3, "mean_absolute_difference_in_changes_between_members_as_percent_of_their_mean_size": 37.3}}}, {"quantity": "the peak of the total cross section for ionisation by electrons, in Å²", "methods_and_checks": ["The binary-encounter-Bethe (BEB) model, on PySCF's Hartree–Fock orbitals with its threshold moved to DFT's ionisation energy, or on G₀W₀'s levels from ωB97X-D3(BJ). Both have core potentials beyond Ne. On 1 measured peak cross section of a transition metal's compound, BEB on Hartree–Fock's levels is off by 0.30 Å² (2.0%), but that is too few to judge."], "members": [{"member": "TiO", "BEB on Hartree–Fock's levels": 5.77, "BEB on G₀W₀'s levels": 6.36}, {"member": "Ti(O)H", "BEB on Hartree–Fock's levels": 6.14, "BEB on G₀W₀'s levels": 6.7}, {"member": "Ti(O)H2", "BEB on Hartree–Fock's levels": 5.89, "BEB on G₀W₀'s levels": 6.47}], "agreement": {"BEB on G₀W₀'s levels against BEB on Hartree–Fock's levels": {"on_each_member's_sign": {"agree": 3, "disagree": 0}, "on_each_pair's_order": {"agree": 3, "disagree": 0}, "mean_difference": 0.577, "mean_absolute_difference_as_percent_of_the_mean_size": 9.7, "mean_absolute_difference_in_changes_between_members_as_percent_of_their_mean_size": 8.1}}}, {"quantity": "the mean static electronic polarisability, in Å³", "methods_and_checks": ["ωB97M-V without its VV10 term, in PySCF, with all electrons in x2c-TZVPPall and diffuse functions. The polarisability is the electronic part alone, from the dipole in small static fields. The check that follows covers only the members that are marked as within it. On 16 measured polarisabilities (of hydrides, halides, three metallocenes and OsO4), ωB97M-V is off by a mean of 0.31 Å³ (3.6%), which passes the limit of 6% that was set beforehand, as do its trends."], "members": [{"member": "TiO", "ωB97M-V": 13.7}, {"member": "Ti(O)H", "ωB97M-V": 6.98}, {"member": "Ti(O)H2", "ωB97M-V": 6.1}]}]}